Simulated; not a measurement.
{"property": "core-level binding energies and their shifts (XPS)", "surface": "bare Ge(100), with buckled dimers (p(2×2))", "species": "EtCOOH (propionic acid), adsorbed whole. 1 of its O is bonded to 1 Ge of the surface.", "structure_from": "r²SCAN+rVV10 in our DFT code relaxed it, after a search with a learned potential. It's the lowest structure found in which the adsorbate stays whole, and its reactions, which may lead lower, weren't searched for. In that functional it lies at -1.06 eV from the clean slab and the free adsorbate.", "series": ["Core levels after adsorption of the carboxylic acids, RCOOH, on bare Ge(100), with buckled dimers (p(2×2)), changing the group R", "Core levels after adsorption of ethyl compounds, EtX, on bare Ge(100), with buckled dimers (p(2×2)), changing the head group X"], "slab": "The slab was cut from the bulk crystal, with 7 atomic layers and an H-capped back. The lowest 2 layers and their H are held. Here its cell has 56 Ge, 22 H, 3 C and 2 O in all, on 1.28 nm², which makes 0.78 of the added species per nm². The p(2×2) buckling stands in for the real face's closely related c(4×2).", "definition": "A binding energy is the energy that takes one electron out of that atom's core shell, with the other electrons relaxed and the nuclei held, as in the main line of an X-ray photoelectron spectrum (XPS). It counts from the clean face's vacuum level, with the substrate's own lines held where they are on the clean face, as spectra are aligned in practice. A measured spectrum counts from the sample's Fermi level, and so lies several eV lower, so it's the distances between the lines here, the substrate's included, that compare with one. A shift is this line less the other, so that a positive one is a higher binding energy. Its initial-state part is the change in the depth of the shell's Kohn–Sham level without a hole, and its final-state part is the rest, which is negative where the hole is better screened. Satellites, multiplets and vibrations are left out.", "method": "Plane-wave PAW DFT in VASP 6.6.1, in r²SCAN, HSE06 and PBEsol, all on that one structure, with a cutoff of 450 eV, real-space projectors, Gaussian smearing of 0.05 eV, a shifted 2×2 mesh, and the Coulomb kernel cut off across the vacuum. The PAW files are Ge_d, H, C and O. Each energy is the difference of two self-consistent total energies, with and without the hole (ΔSCF). The hole is spherical and has no spin, and the rest of the core is frozen. The runs have no spin. The electron leaves the slab. Our own classical correction turns the thin slab, with a hole in every cell, into a thick solid with one hole. It treats the hole as a charge in a layered dielectric (after Komsa and Pasquarello, Phys. Rev. Lett. 110, 095505, 2013), whose permittivity is the slab's own answer to a field in r²SCAN. With a hole the bands' fillings are held, with few or no empty bands, so VASP's warnings of too few bands and of their order are expected. The energy is minimised until a step gains under 3 meV, or for at most 16 steps (twice, if those still gain over 30), in PBEsol from the ground state's orbitals, and then in each other functional from the last one's. That aims at the state which grows out of the ground state, though where the hole pulls an empty level down, electrons can drift into it. Ge's 3d shell is in the valence, so a hole in its 3p shell stands in for one in 3d. HSE06 took one point of that mesh, plus r²SCAN's change from there to the whole mesh. Charges are Bader's, from critic2, and count the hole's own. They're only a rough guide to a shift, since a hole makes its atom's basin swell, and the border between two atoms of one element moves easily. So a species' gain of Bader electrons overstates what the hole draws from the slab, most of all where its atom is bonded to the surface. A bond here is a distance within about 0.4 Å of the sum of two covalent radii.", "scale": "The calculation gives only differences, so each functional is made to match one measured line of each element, which no shift depends on: O 1s at 539.9 eV in H2O gas (as given by Ozaki et al., 2016); C 1s at 290.84 eV in CH4 gas (as given by Wang and Chong, 2025); Ge 3d5/2 at 36.85 eV in GeH4 gas (our estimate from the unresolved doublet's 36.9 eV in Perry and Jolly, 1973, on a later calibration).", "known_errors": "Our lab check was on bare and ended faces of Si, Ge, diamond and SiC, small organic molecules on Si and Ge, and bare III–V faces. r²SCAN missed 31 measured shifts between two lines of one element in one sample by 0.12 eV on average, or 25% of their mean size (HSE06 by 0.12 eV and PBEsol by 0.14 eV), and by 0.6 at most, and had the right sign in 24 of the 25 of 0.2 eV or more. It missed 6 distances between lines of unlike elements by 0.17 eV on average, or 0.06% (HSE06 by 0.16 eV and PBEsol by 0.24 eV), and by 0.3 at most. In a change of those from one species or surface to another it missed by 0.23 eV, or 25% of the changes' mean size. That met our own marks. On the molecules by which we chose the PAW files, r²SCAN's shifts differed on average from those of all-electron PySCF, whose whole core relaxes, by 0.03 eV for O (2%; 8 molecules; 0.05 eV in the final-state part alone), 0.05 eV for C (1%; 10 molecules; 0.03 eV in the final-state part alone) and 0.04 eV for Ge (1%; 5 molecules; 0.10 eV in the final-state part alone). In tests on a few insulators and semiconductors, a line moved by 0.03 eV on average and 0.16 at most with the holes twice as far apart, at the same coverage (21 holes, in PBEsol); by 0.03 eV on average and 0.10 at most with a thicker slab (9 holes, in PBEsol); by 0.01 eV on average and 0.08 at most with a finer k-mesh (15 holes, in PBEsol); by 0.03 eV on average and 0.13 at most with a cutoff of 600 eV and exact projectors (9 holes, in r²SCAN). No shift of a surface species from a free molecule was checked against measurements, and such a one also has the error of the face's vacuum level. The lines are for this coverage, and include the field of the species in the other cells. In three PBEsol tests outside metals, a quarter of the coverage moved a line by 0.14 to 0.37 eV, or 14 to 27% of the species' change to the vacuum level. A line also depends on its structure: bonds 0.02 Å shorter moved one molecule's Hf 4f by 0.22 eV.", "substrate": {"about": "Its own lines are of a hole on one atom near the clean slab's middle, which is only 4 Å under its outermost atoms, moved by their initial-state shifts to the mean of that element's atoms there.", "binding_energy_eV": {"Ge 3d5/2": {"r²SCAN": 33.8, "HSE06": 33.82, "PBEsol": 33.82}}, "standard_deviation_of_those_atoms'_levels_in_r²SCAN_eV": {"Ge": 0.07}, "electronic_permittivity_in_the_slab's_middle_in_r²SCAN": 15.1, "change_of_the_vacuum_level_from_the_clean_face's_in_r²SCAN_eV": -0.74}, "lines": [{"line": "O 1s", "atom": "O1", "which_is": "O in EtCOOH, bonded to C, and to Ge of the surface", "atoms_like_it_with_itself": 1, "bond_lengths_ang": {"C": [1.24], "surface Ge": [2.04]}, "height_over_the_clean_face's_outermost_heavy_atom_ang": 1.1, "doubt": "Its energy was slow to settle, probably as electrons drifted into a level that the hole pulls down. So every functional's value may include some or all of that transfer, and a measured line may be split, or lie higher. ", "binding_energy_eV": {"r²SCAN": 537.86, "HSE06": 537.86, "PBEsol": 537.83}, "shifts": [{"from": "free EtCOOH's O bonded to C", "eV": {"r²SCAN": -0.19, "HSE06": -0.2, "PBEsol": -0.3}, "initial-state_part_in_r²SCAN_eV": 2.37, "final-state_part_in_r²SCAN_eV": -2.56}], "in_r²SCAN": {"bader_charge_without_and_with_the_hole_e": [-1.23, -0.74], "species'_gain_of_bader_electrons_with_the_hole": 0.31, "correction_for_the_hole's_images_already_included_eV": 2.57}}, {"line": "C 1s", "atom": "C2", "which_is": "C in EtCOOH, bonded to 2 O and C", "atoms_like_it_with_itself": 1, "bond_lengths_ang": {"O": [1.24, 1.3], "C": [1.49]}, "height_over_the_clean_face's_outermost_heavy_atom_ang": 2.2, "doubt": "Its energy was slow to settle, probably as electrons drifted into a level that the hole pulls down. So every functional's value may include some or all of that transfer, and a measured line may be split, or lie higher. ", "binding_energy_eV": {"r²SCAN": 293.2, "HSE06": 293.56, "PBEsol": 292.94}, "shifts": [{"from": "free EtCOOH's C bonded to 2 O and C", "eV": {"r²SCAN": -1.77, "HSE06": -1.64, "PBEsol": -1.93}, "initial-state_part_in_r²SCAN_eV": 1.89, "final-state_part_in_r²SCAN_eV": -3.66}], "in_r²SCAN": {"bader_charge_without_and_with_the_hole_e": [1.54, 0.39], "species'_gain_of_bader_electrons_with_the_hole": 0.72, "correction_for_the_hole's_images_already_included_eV": 2.36}}, {"line": "O 1s", "atom": "O3", "which_is": "O in EtCOOH, bonded to H and C", "atoms_like_it_with_itself": 1, "bond_lengths_ang": {"H": [1.01], "C": [1.3]}, "height_over_the_clean_face's_outermost_heavy_atom_ang": 2.5, "doubt": "Its energy was slow to settle, probably as electrons drifted into a level that the hole pulls down. So every functional's value may include some or all of that transfer, and a measured line may be split, or lie higher. ", "binding_energy_eV": {"r²SCAN": 538.76, "HSE06": 538.78, "PBEsol": 538.66}, "shifts": [{"from": "free EtCOOH's O bonded to H and C", "eV": {"r²SCAN": -1.24, "HSE06": -1.24, "PBEsol": -1.35}, "initial-state_part_in_r²SCAN_eV": 1.4, "final-state_part_in_r²SCAN_eV": -2.64}], "in_r²SCAN": {"bader_charge_without_and_with_the_hole_e": [-1.22, -0.75], "species'_gain_of_bader_electrons_with_the_hole": 0.41, "correction_for_the_hole's_images_already_included_eV": 2.61}}, {"line": "C 1s", "atom": "C4", "which_is": "C in EtCOOH, bonded to 3 H and C", "atoms_like_it_with_itself": 1, "bond_lengths_ang": {"H": [1.09, 1.09, 1.09], "C": [1.52]}, "height_over_the_clean_face's_outermost_heavy_atom_ang": 2.7, "binding_energy_eV": {"r²SCAN": 290.19, "HSE06": 290.2, "PBEsol": 290.12}, "shifts": [{"from": "free EtCOOH's C bonded to 3 H and C", "eV": {"r²SCAN": -0.74, "HSE06": -0.75, "PBEsol": -0.83}, "initial-state_part_in_r²SCAN_eV": 0.8, "final-state_part_in_r²SCAN_eV": -1.54}], "in_r²SCAN": {"bader_charge_without_and_with_the_hole_e": [0.02, -1.11], "species'_gain_of_bader_electrons_with_the_hole": 0.15, "correction_for_the_hole's_images_already_included_eV": 2.89}}, {"line": "C 1s", "atom": "C5", "which_is": "C in EtCOOH, bonded to 2 H and 2 C", "atoms_like_it_with_itself": 1, "bond_lengths_ang": {"H": [1.09, 1.1], "C": [1.49, 1.52]}, "height_over_the_clean_face's_outermost_heavy_atom_ang": 3.2, "doubt": "Its energy was slow to settle, probably as electrons drifted into a level that the hole pulls down. So every functional's value may include some or all of that transfer, and a measured line may be split, or lie higher. ", "binding_energy_eV": {"r²SCAN": 290.92, "HSE06": 290.97, "PBEsol": 290.84}, "shifts": [{"from": "free EtCOOH's C bonded to 2 H and 2 C", "eV": {"r²SCAN": -0.51, "HSE06": -0.51, "PBEsol": -0.61}, "initial-state_part_in_r²SCAN_eV": 1.07, "final-state_part_in_r²SCAN_eV": -1.58}], "in_r²SCAN": {"bader_charge_without_and_with_the_hole_e": [0.05, -1.08], "species'_gain_of_bader_electrons_with_the_hole": 0.23, "correction_for_the_hole's_images_already_included_eV": 2.92}}, {"line": "Ge 3d5/2", "atom": "Ge6", "which_is": "surface Ge bonded to 3 Ge, and to O of the species", "atoms_like_it_with_itself": 1, "bond_lengths_ang": {"Ge": [2.46, 2.46, 2.57], "species O": [2.04]}, "height_over_the_clean_face's_outermost_heavy_atom_ang": -0.7, "binding_energy_eV": {"r²SCAN": 34.33, "HSE06": 34.41, "PBEsol": 34.29}, "shifts": [{"from": "the substrate's own line", "eV": {"r²SCAN": 0.53, "HSE06": 0.59, "PBEsol": 0.47}, "initial-state_part_in_r²SCAN_eV": 0.34, "final-state_part_in_r²SCAN_eV": 0.19}], "in_r²SCAN": {"bader_charge_without_and_with_the_hole_e": [0.31, 0.13], "correction_for_the_hole's_images_already_included_eV": 2.24}}], "agreement_of_the_functionals": {"shifts_whose_sign_they_agree_on": 6, "shifts_whose_sign_they_disagree_on": 0, "their_mean_span": "0.14 eV, or 16% of the shifts' mean size"}, "clean_face's_top_atoms'_binding_energies_in_r²SCAN_eV": ["Ge bonded to 3 Ge, 0.0 Å deep: 33.29", "Ge bonded to 4 Ge, 1.6 Å deep: 33.65", "Ge bonded to 3 Ge, 0.8 Å deep: 33.86"], "structure": {"about": "In Å, with z along the outward normal. The atoms with lines are numbered, and the rest of the species and the slab's nearest atoms follow.", "cell_ang": [[11.313, 0.0, 0.0], [0.0, 11.313, 0.0], [0.0, 0.0, 24.0]], "atoms": ["O1 0.00 0.00 0.00", "C2 -0.65 -0.08 1.06", "O3 -1.62 0.73 1.38", "C4 0.55 -2.23 1.54", "C5 -0.35 -1.13 2.07", "Ge6 -0.50 0.83 -1.80", "H 0.72 -2.98 2.32", "H 0.09 -2.73 0.68", "H 1.51 -1.85 1.22", "H -1.31 -1.51 2.42", "H 0.10 -0.62 2.93", "H -1.79 1.43 0.68", "Ge -2.25 2.61 -1.20", "Ge -1.45 -1.21 -2.80", "Ge 1.57 1.78 -2.74", "Ge 3.43 -3.06 -1.13", "Ge 0.15 3.01 -4.33", "Ge -2.71 0.19 -4.36"]}, "run_times": ["the ground state of a slab in VASP, in PBEsol and then r²SCAN, with its answer to a field (83 atoms): 1,311 s on 16 vCPUs (AMD EPYC).", "the ground state of a slab in VASP, in PBEsol and then r²SCAN and then HSE06 (83 atoms): 2,427 s on 16 vCPUs (Intel Xeon).", "a core hole of a slab in VASP, in PBEsol and then r²SCAN, 6 runs (83 atoms): 458 to 1,029 s each on 16 vCPUs (AMD EPYC, Intel Xeon).", "a core hole of a slab in VASP, in PBEsol and then r²SCAN and then HSE06, 6 runs (83 atoms): 1,060 to 2,472 s each on 16 vCPUs (AMD EPYC, Intel Xeon).", "a core hole of a slab in VASP, in r²SCAN (83 atoms): 1,057 s on 16 vCPUs (AMD EPYC).", "a core hole of a slab in VASP, in r²SCAN and then HSE06 (83 atoms): 1,626 s on 16 vCPUs (AMD EPYC)."]}